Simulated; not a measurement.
{"formula": "CaTiS3", "space_group": "Pnma", "property": "electric field gradients and quadrupole couplings", "method": {"name": "r²SCAN", "program": "dft", "known_error": "In our tests on 74 crystals, 83 quadrupole couplings of various elements lay typically 10% from the measured ones, and within 25% four times in five, though small ones can be far off."}, "notes": ["The gradients are for atoms at rest. Vzz is the tensor's principal value of largest size. A coupling is the size of eQVzz/h, for the isotope's tabulated quadrupole moment Q (Stone, IAEA, INDC(NDS)-0833, 2021). A site's number counts its element's sites in the structure's order."], "structure": {"cell": {"a": 6.78, "b": 9.247, "c": 6.36}, "sites": [["Ca", "4c", 0.0926, 0.25, 0.4681], ["Ti", "4a", 0, 0, 0], ["S", "4c", 0.4818, 0.25, 0.6086], ["S", "8d", 0.192, 0.5535, 0.6859]], "relaxed_in": "r²SCAN", "starting_structure": "a calculated one from the Alexandria database"}, "values": {"sites": {"Ca": {"Vzz_1e21_V_per_m2": -1.62, "asymmetry": 0.27, "isotope": "43Ca", "quadrupole_coupling_size_MHz": 1.6, "highest_NQR_line_MHz": 0.341}, "Ti": {"Vzz_1e21_V_per_m2": 1.09, "asymmetry": 0.36, "Vzz_axis": "at 85° to its shortest bond (to S)", "isotope": "49Ti", "quadrupole_coupling_size_MHz": 6.53, "highest_NQR_line_MHz": 1.38}, "S1": {"Vzz_1e21_V_per_m2": 3.77, "asymmetry": 0.09, "isotope": "33S", "quadrupole_coupling_size_MHz": 6.33, "highest_NQR_line_MHz": 3.17}, "S2": {"Vzz_1e21_V_per_m2": 3.83, "asymmetry": 0.69, "isotope": "33S", "quadrupole_coupling_size_MHz": 6.42, "highest_NQR_line_MHz": 3.45}}}, "ground_state": {"method": "r²SCAN", "program": "dft", "energy_above_hull_meV_per_atom": 66, "magnetic_order": "none"}, "notes_on_the_results": {"notes": ["The remaining notes are on the crystal's structure and ground state.", "At its size, the gap in r²SCAN is typically 20 to 40% too narrow, by our tests, and can be under half the real one."]}, "run_times": {"this_property": ["r²SCAN single point with electric field gradients (20 atoms, 96 k-points): 17 s on 4 vCPUs (AMD EPYC)."]}}